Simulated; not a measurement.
{"formula": "Nb2Rh3In", "space_group": "P4/mmm", "property": "orbital make-up of the electronic states", "method": {"name": "r²SCAN, with Löwdin's projections of the states", "program": "our DFT code", "known_error": "In our tests on 61 crystals, our DFT code and VASP agreed within 0.05 eV on a centre and 1 point on a share nine times in ten, but another choice of orbitals often changes a share by 10 to 60% of itself, and typically moves a centre by 0.1 eV, or by 0.3 for an early metal's d and 0.7 for a metal's p."}, "notes": ["Our DFT code projects the states on free atoms' orbitals, made orthogonal by Löwdin's method, and our own script averages over energy, so counts and shares are approximate.", "A shell's centre is the mean energy of the middle 80% of its filled states, over all its element's atoms, and its marks are the means around their 10% and 90% points. Its count includes its share of the bonds, so a formally empty shell has one too.", "Energies are from the Fermi level, and states are counted down to −12 eV, or −17 for Nb 4d, In 5s and In 5p. A shell may have gaps between its marks, so its centre is a mean and needn't be a level. Weight in a distant band can pull a mark far out, and the centre too.", "Densities of states are of both spins, and are converged to about 5%, except beside narrow peaks and in dips. Those at the Fermi level are averaged over about 0.1 eV, so beside a steep edge they take in its tail.", "The rest of the states lies in shells that aren't named, such as most elements' outer s, or in no orbital, as between the atoms. Most metals' empty p shells aren't projected on, so their neighbours' counts and shares take in part of that weight.", "These states are calculated without spin–orbit coupling, which would split In 5p."], "values": {"filled_shells": {"Nb 4d": {"electrons_per_atom": 4.0, "centre_eV": -2.55, "lower_mark_eV": -4.7, "upper_mark_eV": -0.3}, "Rh 4d": {"electrons_per_atom": 8.3, "centre_eV": -2.84, "lower_mark_eV": -4.6, "upper_mark_eV": -1.2}, "In 5s": {"electrons_per_atom": 1.0, "centre_eV": -6.77, "lower_mark_eV": -9.6, "upper_mark_eV": -2.3}, "In 5p": {"electrons_per_atom": 2.1, "centre_eV": -4.04, "lower_mark_eV": -8.0, "upper_mark_eV": -0.9}}, "states_at_the_fermi_level_per_eV_per_atom": 0.72, "mean_states_per_eV_per_atom_in_ranges_from_the_fermi_level": {"−1.5 to 0 eV": 0.83, "−0.3 to 0 eV": 0.8, "0 to 0.3 eV": 0.64, "0 to 1.5 eV": 0.65}, "shares_at_the_fermi_level_percent": {"Nb 4d": 55, "Rh 4d": 31, "In 5p": 4, "In 5s": 1, "the rest": 10}, "states_at_the_fermi_level_per_eV_per_atom_of_its_element": {"Nb 4d": 1.18, "Rh 4d": 0.44, "In 5s": 0.032, "In 5p": 0.16}}, "structure": {"cell": {"a": 2.919, "c": 11.223}, "sites": [["Nb", "2g", 0, 0, 0.1677], ["Rh", "1c", 0.5, 0.5, 0], ["Rh", "2h", 0.5, 0.5, 0.3299], ["In", "1b", 0, 0, 0.5]], "relaxed_in": "r²SCAN", "starting_structure": "a calculated one from the Alexandria database"}, "ground_state": {"method": "r²SCAN", "program": "our DFT code", "energy_above_hull_meV_per_atom": 31, "magnetic_order": "none"}, "notes_on_the_results": {"notes": ["Within 1.5 eV of the Fermi level the density of states, per eV and atom and averaged over about 0.1 eV, is highest (1.07) at the lower end of that range. Within 1.5 eV of the Fermi level it is lowest (0.53) at +0.40 eV."]}, "run_times": {"this_property": ["Our DFT code, r²SCAN single point with density of states (6 atoms, 576 k-points, 2,904-point k-mesh for the density of states): 36 s on 4 vCPUs (AMD EPYC)."]}}